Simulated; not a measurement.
{"formula": "LaBO3", "space_group": "P2_1/m", "property": "point defect", "of": {"defect": "O vacancy", "site": ["O", "2e", 0.8264, 0.25, 0.8836]}, "method": {"name": "DD-RSH-CAM supercell at one k-point, with the atoms held where r²SCAN left them after a search in PBEsol, and corrected for its size", "program": "VASP 6.6.1, with our DFT code for the band gap and the permittivities, and pydefect 0.10.1 for the correction", "known_error": "Seven anion vacancies' levels were 0.2 eV from measured ones on average."}, "notes": ["Charges from +2 to −2 were calculated, in a supercell of 60 atoms whose images lie 10.0 Å apart. There, at one mean-value k-point, away from Γ, VASP relaxed eleven defect structures with PBEsol, and then, with r²SCAN, the best at each charge that the defect held. A relaxation stops, often at its first step in the second functional, once it is predicted to gain under 4 meV more in the first or 8 meV in the second, and that gain is counted. One that runs out of steps may have up to 50 meV left. The size correction (after Kumagai and Oba) uses a static permittivity of 11.9 to 17.5 by axis. Of two sites it is on the one that is lowest at a charge of +2, by 0.55 eV in PBEsol. Its other charges were started only there, and on another site its levels may differ.", "Only the nearest neighbours are listed, so longer bonds may be left out.", "In our tests on nine oxides of Zn, Cd or main-group metals, DD-RSH-CAM's gap was always wider than the measured one, by 0.7 eV on average. So this gap may be too wide, and levels may lie nearer one edge or both than is given.", "The remaining notes are on the crystal's structure and ground state.", "A real form can lie above another if it is made at high pressure or temperature. DFT can also misrank two forms, as r²SCAN puts rutile above anatase, and hcp Co above bcc.", "The gap in r²SCAN is typically 20 to 30% too narrow, by our tests."], "caution": "Some of these results are doubtful; see the notes after them.", "values": {"host_band_gap_eV": 8.12, "stable_charges": [2, 0, -1, -2], "transition_levels": [{"charges": "+2/0", "above_valence_band_eV": 4.99, "below_conduction_band_eV": 3.13}, {"charges": "0/-1", "above_valence_band_eV": 6.67, "below_conduction_band_eV": 1.44}, {"charges": "-1/-2", "above_valence_band_eV": 6.97, "below_conduction_band_eV": 1.15}]}, "structure": {"cell": {"a": 4.188, "b": 5.09, "c": 6.339, "beta": 107.87}, "sites": [["La", "2e", 0.12, 0.25, 0.2756], ["B", "2e", 0.4974, 0.25, 0.753], ["O", "2e", 0.8264, 0.25, 0.8836], ["O", "4f", 0.3421, 0.0173, 0.6721]], "relaxed_in": "r²SCAN", "starting_structure": "a measured one from the Crystallography Open Database"}, "ground_state": {"method": "r²SCAN", "program": "our DFT code", "energy_above_hull_meV_per_atom": 16, "magnetic_order": "none"}, "notes_on_the_results": {"notes": ["VASP then ran DD-RSH-CAM on five of the defect's structures and on the perfect cell, with the atoms held. Those are the states that were stable in r²SCAN or might become so, and the hybrid hasn't tested any other charge. The valence-band top is the perfect cell's highest level, moved by r²SCAN's step from its k-point to the true top, and the gap of 8.1 eV is DD-RSH-CAM's by our DFT code. DD-RSH-CAM's share of exact exchange falls from 100% at short range to 29% at long range, which is the inverse of the crystal's electronic permittivity, and is half way between at 0.3 Å.", "As the Fermi level rises through the gap, the defect's charge goes from +2 to 0, then −1, then −2. (+2/0) lies 4.99 eV above the valence-band top and 3.13 eV below the conduction-band bottom. It takes more than one electron at once (negative U), and there the charge +1 lies 0.40 eV higher. (0/−1) lies 6.67 eV above the valence-band top and 1.44 eV below the conduction-band bottom. (−1/−2) lies 6.97 eV above the valence-band top and 1.15 eV below the conduction-band bottom.", "Counting from the valence-band top, the study from r²SCAN's energies, in HSE06's gap of 6.3 eV, has (+2/0) at 3.63 eV; (0/−1) at 5.19 eV; (−1/−2) at 5.52 eV. That puts (+2/0) 2.62 eV, (0/−1) 1.06 eV and (−1/−2) 0.73 eV below HSE06's conduction-band bottom.", "At a charge of +2, one B atom nearby moves 1.1 Å away from the site, and then has 3 O at 1.34 to 1.50 Å. At a charge of 0, its nearest B (at first 1.37 Å away) moves about 0.15 Å inwards. At a charge of −1, with one unpaired electron and 63% of the atoms' spin on one B and three La, its nearest B (at first 1.37 Å away) moves about 0.15 Å inwards. At a charge of −2, its nearest B (at first 1.37 Å away) moves about 0.1 Å inwards.", "At a charge of +2, DD-RSH-CAM leaves a force of 0.8 eV/Å, net of any in the perfect cell, on an atom, so that state might gain up to some tenths of an eV by relaxing.", "Much of the conduction-band bottom lies on La, whose 4f levels r²SCAN misplaces, so the defect's levels are less sure than usual.", "The remaining notes are on the crystal's structure and ground state.", "The crystal lies 16 meV per atom above another structure of this formula, a measured one (COD 2208746) in space group Pnma."]}, "run_times": {"this_property": ["Our DFT code, r²SCAN DFPT permittivity and Born charges with their ground state (10 atoms, 72 k-points, further k-points of its own for the field's response): 8 s on 16 vCPUs (AMD EPYC).", "Our DFT code, RPA@r²SCAN dielectric matrix at one q-point with its ground state (10 atoms, 4 k-points, 1,154 empty bands, 150 eV screening cutoff): 13 s on 16 vCPUs (AMD EPYC).", "Our DFT code, DD-RSH-CAM single point (10 atoms, 40 k-points): 24 s on 16 vCPUs (Intel Xeon Platinum 8488C).", "Our DFT code, DD-RSH-CAM's screened stand-in single point with band energies (10 atoms, 40 k-points, bands at 3 k-points): 37 s on 16 vCPUs (AMD EPYC).", "Our DFT code, r²SCAN single point (10 atoms, 72 k-points): 7 s on 4 vCPUs (AMD EPYC).", "Our DFT code, HSE06 single point with band energies (10 atoms, 40 k-points, bands at 3 k-points): 35 s on 16 vCPUs (AMD EPYC).", "Our DFT code, r²SCAN single point with band energies (10 atoms, 144 k-points, bands at 4 k-points): 9 s on 4 vCPUs (AMD EPYC).", "Our DFT code, r²SCAN DFPT Γ-point phonons, permittivity and Born charges with their ground state (10 atoms, 72 k-points, further k-points of its own for the field's response): 13 s on 16 vCPUs (AMD EPYC).", "pydefect, finite-size charge corrections, 17 runs: 2 to 3 s each on 4 vCPUs, summing to 37 s.", "Its runs, timed or not, include those on the perfect crystal, and the semilocal search for the defect's structures."]}}